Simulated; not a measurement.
{"material": "W₂B on InGaAs₂(001)", "family": "metallic compounds on III–V and II–VI semiconductors", "design": {"semiconductor": "InGaAs2", "face": "(001)", "contact": "W2B"}, "name": "W₂B on InGaAs₂(001)", "semiconductor": "InGaAs2", "semiconductor_face": "(001)", "contact": "W2B", "contact_structure": "relaxed from COD 1511333", "contact_space_group": "I4/mcm", "spin": "none, so any magnetic order is left out", "terminating_element": null, "segregated_element": null, "method": "Periodic cells of alternating semiconductor and contact, each with two interfaces and its own orientation of the contact, which takes the strain. The learned potential PET-MAD chose each cell's endings and arrangement. Our DFT code then relaxed all but the semiconductor's middle in r²SCAN (PAW, 480 eV). A barrier joins r²SCAN's Fermi level to the bulk's HSE06 band edges through the electrostatic potential in that middle, with spin–orbit coupling in the valence edge. It and the interface energy are means of the cell's two interfaces. The interface energy is against the bulk semiconductor and the strained contact, whose strain energy is the learned potential's, at the chemical potentials given, which are in the middle of any range that is left free, and against the pure element for any added atoms. That with no reservoir has each cell at the potentials that favour it least, of those that the two crystals allow with the difference between the two mixed elements held as given. A relaxation has settled once its forces are under 0.12 eV/Å and the next step promises under 0.03 eV, or once they are under 0.35 eV/Å and two steps have gained under 0.03 eV.", "check_against_measurements": {"summary": "This method failed its comparison with measurements on such contacts. Against 47 published barriers of cleanly laid contacts on III–V crystals, nearly all pure metals and two on an antimony-covered face, it was 0.30 eV off (root mean square), and 0.19 eV too low on average. The difference between two contacts on one crystal was 0.22 eV off, which is worse than the 0.17 eV of predicting none, though the difference between two semiconductors under one metal did beat that. These compounds, the ordered alloys and interface energies are unchecked. So these values are this method's, and aren't known to be a real contact's.", "properties": {}}, "notes": ["with one cell, the barrier is that of the arrangement found, and another search could give a different one", "arsenic's chemical potential is against its layers as r²SCAN relaxed them, which lie much further apart than in grey arsenic", "every interface is clean and at 0 K; the search lets the outer 3 to 4 Å of each crystal mix, which for a reactive metal can take up most or all of the contact, as that may be only 11 Å thick", "the search is short and can miss the lowest arrangement, and the barriers have no image lowering or band bending", "the k-mesh is shifted to leave out the zone's centre, so states at a band's very edge aren't sampled; a negative barrier means that the Fermi level lies in the band, and its size is rough", "VASP supplied the band edges' small steps from the k-mesh to the true extrema, and the spin–orbit shift", "the two mixed elements' chemical potentials differ as the energies of formation of InAs and GaAs do, or as nearly as the contact allows", "InGaAs₂ is an ordered crystal, which stands for the alloy with equal parts"], "caution": "Some of these results are doubtful; see the notes after them.", "electron_barrier_eV": 0.01, "hole_barrier_eV": 0.51, "hse06_band_gap_eV": 0.52, "interface_energy_J_per_m2": 2.1, "interface_energy_with_no_reservoir_J_per_m2": 2.25, "values_are": "means over the cells", "cells_without_a_result": 0, "barrier_standard_error_eV": 0.28, "barrier_standard_error_is": "from the difference between a cell's two interfaces", "chemical_potentials_against_the_elements_eV": {"In": -0.36, "Ga": -0.49, "As": -0.36, "W": -0.2, "B": -0.4}, "cells": [{"contact_face": "(211)", "contact_strains_percent": [2.3, 1.0], "area_angstrom2": 69.0, "formula": "As32B23Ga16In14W49", "electron_barrier_eV": 0.01, "hole_barrier_eV": 0.51, "interface_energy_J_per_m2": 2.1, "rough_electron_barriers_at_the_semiconductors_upper_and_lower_faces_from_the_field_in_its_middle_eV": [0.29, -0.27], "depth_of_the_deepest_atom_whose_bonding_differs_from_the_bulks_angstrom": 4.5, "k_mesh": [4, 4, 1], "largest_force_eV_per_angstrom": 0.055, "relaxation_settled": true, "thickest_mixed_layer_angstrom": 0.0, "contact_atoms": 72, "contact_atoms_over_3.6_angstrom_from_the_semiconductors": 48, "structure_from_the_learned_potential": {"lattice_angstrom": [[-8.308, 0.0, 0.0], [-4.154, -8.308, 0.0], [-2.029, 1.749, 35.806]], "species": ["B", "B", "W", "W", "W", "W", "W", "W", "W", "W", "B", "B", "B", "W", "W", "B", "W", "W", "W", "W", "W", "W", "B", "B", "W", "As", "As", "As", "In", "As", "In", "Ga", "Ga", "Ga", "Ga", "As", "As", "As", "As", "In", "In", "In", "In", "As", "As", "As", "As", "Ga", "Ga", "Ga", "Ga", "As", "As", "As", "As", "In", "In", "In", "In", "As", "As", "As", "As", "Ga", "Ga", "Ga", "Ga", "As", "As", "As", "As", "In", "In", "In", "In", "As", "As", "As", "As", "Ga", "Ga", "Ga", "Ga", "As", "As", "As", "As", "B", "W", "W", "W", "W", "W", "W", "W", "B", "W", "B", "B", "B", "W", "W", "W", "W", "W", "W", "W", "W", "B", "B", "B", "B", "W", "W", "W", "W", "W", "W", "W", "W", "B", "B", "B", "B", "W", "W", "W", "W", "W", "W", "W", "W", "B", "B"], "cartesian_positions_angstrom": [[-1.936, -1.261, -14.23], [-8.177, -5.436, -14.207], [-3.835, -6.038, -14.073], [-5.928, -1.872, -14.088], [-0.423, -3.166, -13.813], [-9.409, -7.427, -13.715], [-6.648, -7.311, -13.755], [-3.174, -3.258, -13.744], [-3.917, -8.632, -13.495], [-6.016, -4.51, -13.444], [-3.722, -1.002, -13.322], [-1.632, -5.16, -13.293], [-4.108, -4.745, -12.1], [-1.791, -1.226, -11.914], [-8.061, -5.436, -11.862], [-10.413, -8.917, -11.905], [-2.562, -6.655, -11.58], [-4.705, -2.434, -11.639], [-7.444, -2.557, -11.592], [-5.33, -6.728, -11.439], [-8.226, -8.114, -11.33], [-1.955, -3.834, -11.36], [-3.846, -8.644, -11.241], [-5.896, -4.467, -11.19], [-4.004, -4.565, -9.826], [-3.173, -1.944, -9.626], [-3.836, -7.041, -9.277], [-6.102, -3.201, -9.512], [-9.527, -5.464, -9.156], [-7.141, -6.648, -9.558], [-0.427, -2.156, -9.08], [-8.477, -4.094, -7.12], [-4.223, -4.341, -7.291], [-3.893, -0.098, -7.712], [0.129, -0.25, -7.233], [-2.236, -4.136, -5.823], [-6.308, -4.17, -5.938], [-6.015, -0.027, -6.087], [-1.997, 0.006, -6.013], [-10.385, -6.231, -4.323], [-6.231, -6.231, -4.323], [-6.231, -2.077, -4.323], [-2.077, -2.077, -4.323], [-8.308, -6.231, -2.726], [-4.154, -6.231, -2.726], [-4.154, -2.077, -2.726], [-8.308, -2.077, -2.726], [-8.308, -4.154, -1.363], [-4.154, -4.154, -1.363], [-4.154, 0.0, -1.363], [0.0, 0.0, -1.363], [-2.077, -4.154, 0.0], [-6.231, -4.154, 0.0], [-6.231, 0.0, 0.0], [-2.077, 0.0, 0.0], [-10.385, -6.231, 1.597], [-6.231, -6.231, 1.597], [-6.231, -2.077, 1.597], [-2.077, -2.077, 1.597], [-8.308, -6.231, 3.195], [-4.154, -6.231, 3.195], [-4.154, -2.077, 3.195], [-8.308, -2.077, 3.195], [-8.308, -4.154, 4.557], [-4.154, -4.154, 4.557], [-4.154, 0.0, 4.557], [0.0, 0.0, 4.557], [-2.05, -4.166, 5.892], [-6.255, -4.23, 5.945], [-6.244, -0.07, 5.944], [-2.074, 0.088, 5.92], [-2.039, -2.034, 7.402], [-10.305, -6.26, 7.465], [-6.324, -2.191, 7.566], [-6.246, -6.227, 7.7], [-4.102, -2.333, 8.975], [-3.984, -5.964, 9.153], [-8.408, -1.63, 9.167], [-8.399, -6.144, 9.235], [-4.25, -0.141, 9.916], [-3.947, -7.791, 10.71], [-3.689, -4.036, 10.77], [-9.33, -2.821, 11.072], [-2.25, -0.2, 11.365], [-6.105, -1.151, 11.429], [-6.434, -4.749, 11.481], [-9.697, -6.256, 12.328], [-3.676, -2.169, 13.02], [-5.494, -6.824, 13.024], [-7.463, -2.726, 13.033], [-2.147, -3.937, 13.13], [-4.168, 0.026, 13.176], [-11.255, -8.17, 13.311], [-4.814, -4.101, 13.365], [-1.516, -1.268, 13.572], [-5.311, -1.884, 13.748], [-7.66, -5.328, 13.704], [-3.472, -5.934, 13.797], [-7.924, -1.437, 14.98], [-5.783, -5.607, 15.046], [-9.833, -6.248, 15.08], [-3.529, -2.102, 15.243], [-7.072, -7.595, 15.448], [-9.136, -3.455, 15.465], [-6.368, -3.323, 15.453], [-4.342, -7.514, 15.494], [-5.724, -0.55, 15.76], [-3.626, -4.709, 15.821], [-1.379, -1.19, 15.929], [-7.64, -5.337, 15.983], [-10.01, -4.981, 17.17], [-3.833, -0.796, 17.196], [-5.711, -5.592, 17.352], [-7.784, -1.441, 17.325], [-8.542, -6.868, 17.615], [-2.288, -2.71, 17.636], [-5.044, -2.789, 17.712], [-11.269, -6.946, 17.695], [-7.874, -4.058, 17.986], [-5.802, -8.222, 17.983], [-3.54, -4.687, 18.152], [-5.618, -0.532, 18.118], [-5.968, -4.313, 19.388], [-8.043, -0.166, 19.37], [-9.934, -4.944, 19.537], [-3.712, -0.787, 19.523], [-4.457, -6.214, 19.811], [-6.54, -2.052, 19.819], [-9.272, -2.149, 19.884], [-7.212, -6.292, 19.877], [-3.79, -3.42, 20.186], [-10.023, -7.565, 20.169], [-7.767, -4.04, 20.333], [-5.699, -8.195, 20.312]]}, "structure_relaxed_in_r2scan": {"lattice_angstrom": [[-8.308, 0.0, 0.0], [-4.154, -8.308, 0.0], [-2.013, 1.748, 35.778]], "species": ["B", "B", "W", "W", "W", "W", "W", "W", "W", "W", "B", "B", "B", "W", "W", "B", "W", "W", "W", "W", "W", "W", "B", "B", "W", "As", "As", "As", "In", "As", "In", "Ga", "Ga", "Ga", "Ga", "As", "As", "As", "As", "In", "In", "In", "In", "As", "As", "As", "As", "Ga", "Ga", "Ga", "Ga", "As", "As", "As", "As", "In", "In", "In", "In", "As", "As", "As", "As", "Ga", "Ga", "Ga", "Ga", "As", "As", "As", "As", "In", "In", "In", "In", "As", "As", "As", "As", "Ga", "Ga", "Ga", "Ga", "As", "As", "As", "As", "B", "W", "W", "W", "W", "W", "W", "W", "B", "W", "B", "B", "B", "W", "W", "W", "W", "W", "W", "W", "W", "B", "B", "B", "B", "W", "W", "W", "W", "W", "W", "W", "W", "B", "B", "B", "B", "W", "W", "W", "W", "W", "W", "W", "W", "B", "B"], "cartesian_positions_angstrom": [[-1.938, -1.28, -14.23], [-8.181, -5.445, -14.21], [-3.858, -6.07, -14.058], [-5.942, -1.884, -14.064], [-0.428, -3.191, -13.812], [-9.413, -7.437, -13.711], [-6.664, -7.338, -13.762], [-3.184, -3.265, -13.733], [-3.936, -8.662, -13.477], [-6.016, -4.532, -13.454], [-3.706, -1.004, -13.307], [-1.642, -5.179, -13.272], [-4.131, -4.75, -12.109], [-1.778, -1.245, -11.915], [-8.067, -5.452, -11.873], [-10.42, -8.94, -11.91], [-2.581, -6.667, -11.609], [-4.677, -2.433, -11.654], [-7.473, -2.6, -11.585], [-5.337, -6.722, -11.473], [-8.281, -8.116, -11.329], [-1.981, -3.831, -11.368], [-3.836, -8.672, -11.216], [-5.895, -4.482, -11.172], [-3.96, -4.605, -9.84], [-3.183, -1.911, -9.608], [-3.906, -7.068, -9.316], [-6.036, -3.158, -9.487], [-9.484, -5.477, -9.203], [-7.106, -6.676, -9.549], [-0.445, -2.148, -9.119], [-8.392, -4.145, -7.163], [-4.132, -4.362, -7.3], [-3.961, -0.077, -7.717], [0.073, -0.282, -7.238], [-2.149, -4.136, -5.825], [-6.243, -4.169, -5.934], [-6.075, -0.024, -6.068], [-2.048, 0.004, -5.997], [-10.385, -6.231, -4.323], [-6.231, -6.231, -4.323], [-6.231, -2.077, -4.323], [-2.077, -2.077, -4.323], [-8.308, -6.231, -2.726], [-4.154, -6.231, -2.726], [-4.154, -2.077, -2.726], [-8.308, -2.077, -2.726], [-8.308, -4.154, -1.363], [-4.154, -4.154, -1.363], [-4.154, 0.0, -1.363], [0.0, 0.0, -1.363], [-2.077, -4.154, 0.0], [-6.231, -4.154, 0.0], [-6.231, 0.0, 0.0], [-2.077, 0.0, 0.0], [-10.385, -6.231, 1.597], [-6.231, -6.231, 1.597], [-6.231, -2.077, 1.597], [-2.077, -2.077, 1.597], [-8.308, -6.231, 3.195], [-4.154, -6.231, 3.195], [-4.154, -2.077, 3.195], [-8.308, -2.077, 3.195], [-8.308, -4.154, 4.557], [-4.154, -4.154, 4.557], [-4.154, 0.0, 4.557], [0.0, 0.0, 4.557], [-2.052, -4.164, 5.89], [-6.253, -4.227, 5.941], [-6.242, -0.076, 5.938], [-2.075, 0.09, 5.915], [-2.066, -2.03, 7.411], [-10.267, -6.265, 7.461], [-6.343, -2.191, 7.58], [-6.231, -6.227, 7.701], [-4.126, -2.275, 8.991], [-3.955, -5.914, 9.137], [-8.427, -1.623, 9.148], [-8.372, -6.1, 9.234], [-4.282, -0.078, 9.973], [-3.936, -7.746, 10.697], [-3.579, -3.986, 10.765], [-9.312, -2.747, 11.13], [-2.232, -0.216, 11.36], [-6.172, -1.124, 11.382], [-6.381, -4.752, 11.467], [-9.69, -6.245, 12.329], [-3.658, -2.165, 13.031], [-5.486, -6.847, 13.008], [-7.431, -2.74, 13.037], [-2.165, -3.959, 13.147], [-4.176, 0.02, 13.144], [-11.248, -8.17, 13.324], [-4.809, -4.112, 13.381], [-1.528, -1.279, 13.58], [-5.342, -1.903, 13.767], [-7.65, -5.333, 13.704], [-3.5, -5.94, 13.82], [-7.926, -1.453, 14.96], [-5.776, -5.62, 15.03], [-9.839, -6.266, 15.09], [-3.545, -2.084, 15.244], [-7.082, -7.609, 15.458], [-9.15, -3.46, 15.483], [-6.384, -3.344, 15.441], [-4.347, -7.533, 15.478], [-5.727, -0.572, 15.77], [-3.629, -4.726, 15.827], [-1.404, -1.2, 15.924], [-7.672, -5.352, 15.971], [-10.008, -4.998, 17.149], [-3.826, -0.804, 17.185], [-5.716, -5.591, 17.332], [-7.785, -1.429, 17.297], [-8.549, -6.878, 17.61], [-2.296, -2.733, 17.626], [-5.045, -2.798, 17.721], [-11.268, -6.939, 17.697], [-7.883, -4.072, 17.977], [-5.812, -8.229, 17.97], [-3.563, -4.693, 18.162], [-5.632, -0.546, 18.113], [-5.962, -4.328, 19.369], [-8.042, -0.185, 19.355], [-9.924, -4.958, 19.524], [-3.707, -0.8, 19.513], [-4.471, -6.238, 19.789], [-6.546, -2.074, 19.787], [-9.266, -2.171, 19.866], [-7.204, -6.302, 19.867], [-3.806, -3.444, 20.186], [-10.039, -7.604, 20.169], [-7.768, -4.06, 20.326], [-5.703, -8.214, 20.309]]}}], "notes_on_the_results": {"notes": ["at electron barriers under 0.17 eV the Fermi level is inside r²SCAN's own conduction band, whose electrons may hold the barrier up", "the search could add or remove atoms at the chemical potentials given, as if from a reservoir, and the interface energy includes what that gained; had the two crystals been their only source, with pure elements left over or the alloy's proportions shifted, the same cells would give 2.25 J/m², or less if those elements reacted in turn", "along (001) this ordered alloy is a stack of pure planes, and the search tried only three of each face's four endings, so which parent compound's layer meets the contact, and a surplus of up to a plane, may come from that limit or from only a slight preference", "the calculated gap is 0.2 to 0.4 eV narrower than the measured one"]}, "run_times": ["structure search with the learned potential PET-MAD, 2 runs (134 to 136 atoms): 586 to 596 s each on 16 vCPUs (AMD EPYC).", "r²SCAN relaxation in our DFT code (134 atoms): 167 s on 16 vCPUs (AMD EPYC).", "r²SCAN single point in our DFT code (134 atoms): 687 s on 16 vCPUs (AMD EPYC)."]}